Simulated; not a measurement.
{"formula": "Na2O", "space_group": "Fm-3m", "property": "band gap", "method": {"name": "HSE06, without phonons or spin–orbit coupling, but for the values that name the coupling", "program": "dft", "known_error": "In our tests on 150 semiconductors to which it gave 1 to 4 eV, HSE06 missed the measured gap by 0.3 eV on average, and was up to about 1 eV too narrow in ionic ones."}, "notes": ["Coordinates of k are in the reciprocal axes of the conventional cell."], "values": {"band_gap_eV": 3.5, "gap_type": "direct", "valence_top_at": "Γ", "conduction_bottom_at": "Γ", "least_direct_gap_eV": 3.5, "band_gap_with_spin_orbit_eV": 3.5}, "structure": {"cell": {"a": 5.498}, "sites": [["Na", "8c", 0.25, 0.25, 0.25], ["O", "4a", 0, 0, 0]], "relaxed_in": "r²SCAN", "starting_structure": "a measured one from the Crystallography Open Database"}, "ground_state": {"method": "r²SCAN", "program": "dft", "energy_above_hull_meV_per_atom": 0, "band_gap_eV": 2.62, "magnetic_order": "none"}, "notes_on_the_results": {"notes": ["The valence bands are as high at a point near k = (0.25, 0.25, 0), to within 0.01 eV.", "Spin–orbit coupling doesn't change the gap in r²SCAN on this structure, and so is taken not to change HSE06's."]}, "run_times": {"this_property": ["HSE06 single point with band energies (3 atoms, 6×6×6 k-mesh, bands at 2 k-points): 5 s on 16 vCPUs (AMD EPYC).", "r²SCAN+SOC single point with band energies (3 atoms, 6×6×6 k-mesh, with a search for the band edges over many further k-points): 5 s on 4 vCPUs (AMD EPYC).", "Together these used 1.7 vCPU-minutes.", "Of these, the runs added for a study of the band edges with spin–orbit coupling (methods run: r²SCAN+SOC) used 20 vCPU-seconds.", "A calculation may also rest on runs that weren't added for it."]}}